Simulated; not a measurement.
{"molecule": "RhHCl2", "what": "How dichlorohydridorhodium ionises, takes up an electron and breaks into ions, in the gas", "formula": "HCl2Rh", "about": "Each species is calculated as one molecule in vacuum, in its lowest form found. Molecules are chosen to fill series, and some have never been made.", "series": ["The ions of MHCl2, in the gas", "The ions of RhCl2X, in the gas", "The ions of RhHX2, in the gas", "The ions of RhH₃₋ₙClₙ, in the gas", "The ions of RhHClₙ, in the gas", "Ions by the loss of H from MHCl2, in the gas", "Ions by the loss of X from RhCl2X, in the gas", "Ions by the loss of H from RhHX2, in the gas", "Ions by the loss of H from RhH₃₋ₙClₙ, in the gas", "Ions by the loss of H from RhHClₙ, in the gas", "Ions by the loss of Cl from MHCl2, in the gas", "Ions by the loss of Cl from RhCl2X, in the gas", "Ions by the loss of X from RhHX2, in the gas", "Ions by the loss of Cl from RhH₃₋ₙClₙ, in the gas"], "method": {"program": "PySCF 2.15.1, with density fitting. Our own code converges most of its orbitals, by direct minimisation, moves the atoms, and does some of its sums in a faster order.", "structures": "Relaxed in ωB97X-D3(BJ) and def2-TZVP (def2-SVP on C and H past 12 atoms), with core potentials beyond Kr, and with diffuse s and p functions for an anion. Differences of its forces gave the harmonic vibrations. Hirshfeld's charges and spins rest on spherical, spin-restricted Hartree–Fock atoms in their ground configurations, with fractional fillings.", "search": "A neutral's shapes, conformers and spins were searched with the learned potential OrbMol-v2, and then with DFT. Each ion was relaxed in its likely spins, first in def2-SVP, from the neutral's structure, from forms that the potential proposed and, with up to 8 atoms, from stretched and bent ones. It's the lowest form that any start reached, even if its bonds changed. Other isomers weren't searched for, and may lie lower.", "energies": "Differences of single points on those structures, with all electrons and scalar relativity (X2C), in x2c-TZVPPall with diffuse s, p and d functions (on H, x2c-TZVPall with a diffuse s). Each electronic state is the lowest found in ωB97X-D3(BJ), and the other methods start from it. Open shells are unrestricted, and so is a singlet where that was found to lower it. The main method is ωB97M-V, whose VV10 term is added after convergence, and B2GP-PLYP is a double hybrid. Each species has the spin that is lowest in ωB97M-V, unless all three other functionals put another lower. PBE0, and r²SCAN more so, tend to spread a hole or an extra electron too widely, which makes such ions too stable. An anion counts only if it holds its electron, in ωB97M-V and at its own structure, since the energy of one that doesn't depends on the basis.", "CCSD(T)": "On BHandHLYP's determinant of the same state, in x2c-QZVPPall with diffuse s to f functions (on H, x2c-TZVPPall with diffuse s and p). The empty orbitals are cut to the natural ones with fillings over about 10⁻⁴, and MP2 adds the rest. The valence is correlated, with the outer core of groups 1 to 12 and the filled d shell of groups 13 and 14. It isn't extrapolated to a complete basis.", "shared_terms": "Every method's value includes the same spin–orbit shift, from two-component X2C with Boettger's screening, in a split-valence basis, with 30% exact and 70% non-collinear Slater exchange, whose spin part is scaled where a transition metal's spin would otherwise change. In tests that scaling itself lowered a state by up to 0.14 eV (2% of an ionisation energy), and which states had it isn't recorded. The shift can also miss much of a degenerate level's lowering, which matters most in small radicals of heavy metals. Adiabatic values and thresholds are for 0 K, with the same unscaled zero-point energies. Vertical ones have none. An affinity is positive where the anion lies below the neutral.", "neutrals_whose_search_was_refined_in_PBE0-D3(BJ)_in_dft": ["RhHCl2", "RhCl2"]}, "checks_against_measurements": ["On 24 measured vertical ionisation energies of transition metals' compounds (d⁰ and d¹⁰ halides and oxides, metallocenes and two carbonyls), ωB97M-V is off by a mean of 0.22 eV (2.3%), which passes the limit of 5% that was set beforehand, as do its trends. It had no case like this one, so this counts as unchecked.", "On 23 measured adiabatic ionisation energies of transition metals' compounds (small oxides, carbonyls, Cp compounds and three monofluorides), ωB97M-V is off by a mean of 0.22 eV (2.9%), which passes the limit of 5% that was set beforehand, as do its trends. It had no case like this one, so this counts as unchecked.", "On 36 measured adiabatic electron affinities of transition metals' compounds (mostly oxides and carbonyls, with only two halides), ωB97M-V is off by a mean of 0.20 eV (9.8%), which passes the limit of 12% that was set beforehand, as do its trends. It had no case like this one, so this counts as unchecked.", "On 14 measured vertical detachment energies (two thirds of them of metal halides' closed-shell anions), ωB97M-V is off by a mean of 0.13 eV (2.7%), but that is too few to judge. It gave no value for 1 more. Its mean signed error is -2.0%, and its largest is 0.22 eV. Its differences between related molecules are 17% off, and 5 of the 5 that are clearly not zero have the right sign. The other methods' mean errors are PBE0-D3(BJ) 11.1% on 14, r²SCAN-D4 15.0% on 14, B2GP-PLYP-D3(BJ) 5.4% on 14, CCSD(T) 1.2% on 14.", "On 16 measured thresholds of dissociative ionisation (of halomethanes, three hydrides and three carbonyls), ωB97M-V is off by a mean of 0.25 eV (2.1%), which passes the limit of 3% that was set beforehand, as do its trends. It had no case like this one, so this counts as unchecked.", "Vertical affinities and the other thresholds have no check of their own."], "check_of_the_search": "120 of these molecules, of up to 25 atoms, were drawn at random and calculated again from other starts, with twice the search. Of 63 main-group ones, 59 kept their ionisation energies and adiabatic affinity within 0.05 eV (about 0.5% of an ionisation energy), and in 1 a value changed by over 0.2 eV or only one search found the ion. Of 57 with a transition metal, 54 kept their ionisation energies and adiabatic affinity within 0.05 eV (about 0.5% of an ionisation energy), and in none a value changed by over 0.2 eV or only one search found the ion.", "check_in_a_second_code": "Psi4 1.11 repeated ωB97M-V's single points for 56 small molecules drawn at random, from its own first guess and with no search for the electronic state. Of 99 adiabatic ionisation energies and affinities, 88 agree within 0.02 eV (about 0.2% of an ionisation energy, or 1% of an affinity), and 9 differ by over 0.1 eV. In 8 of those Psi4's total energies are the higher, as they would be if it stopped in a higher state. The median difference is 0.3 meV. ", "doubts": ["Some of these results are doubtful; see the notes after them."], "ionisation": {"vertical_ionisation_energy": {"eV": {"ωB97M-V": 10.15, "PBE0-D3(BJ)": 9.82, "r²SCAN-D4": 9.59, "B2GP-PLYP-D3(BJ)": 9.72, "CCSD(T)": 9.94}, "agreement": "They agree on its sign, and span 0.56 eV (6% of ωB97M-V's).", "of_which_eV": {"spin–orbit": 0.03}}, "adiabatic_ionisation_energy": {"the_ion_is": "rearranged", "eV": {"ωB97M-V": 8.77, "PBE0-D3(BJ)": 8.87, "r²SCAN-D4": 9.17, "B2GP-PLYP-D3(BJ)": 8.88, "CCSD(T)": 8.95}, "agreement": "They agree on its sign, and span 0.40 eV (5% of ωB97M-V's).", "of_which_eV": {"zero-point": 0.03, "spin–orbit": -0.05}}, "the_ion's_relaxation_from_the_neutral's_structure_in_ωB97M-V_eV": -1.33, "the_orbital_that_is_emptied_in_ωB97M-V": {"percent_on": {"Rh 4d": 65, "Cl 3p": 26, "Rh 5s": 6}, "rms_radius_Å": 1.5, "without_that_electron_it_is_a": "quartet"}, "notes": ["RhHCl2⁺ has 1 stretched or broken Rh–H bond (3.02 Å) and 1 new Cl–H contact at a bonding distance (1.29 Å).", "A spectrum is unlikely to show the adiabatic value, since that form is so unlike the neutral, and a barrier may lie between them.", "In the search's def2-SVP, the lowest form with the neutral's bonds is a doublet 1.4 eV higher, which may not be a minimum."]}, "attachment": {"vertical_electron_affinity": {"eV": {"ωB97M-V": 3.41, "PBE0-D3(BJ)": 3.22, "r²SCAN-D4": 3.07, "B2GP-PLYP-D3(BJ)": 3.43, "CCSD(T)": 3.41}, "agreement": "They agree on its sign, and span 0.36 eV (11% of ωB97M-V's).", "of_which_eV": {"spin–orbit": -0.02}}, "adiabatic_electron_affinity": {"eV": {"ωB97M-V": 3.59, "PBE0-D3(BJ)": 3.34, "r²SCAN-D4": 3.19, "B2GP-PLYP-D3(BJ)": 3.56, "CCSD(T)": 3.54}, "agreement": "They agree on its sign, and span 0.40 eV (11% of ωB97M-V's).", "of_which_eV": {"zero-point": 0.01, "spin–orbit": -0.01}}, "anion's_vertical_detachment_energy": {"eV": {"ωB97M-V": 3.73, "PBE0-D3(BJ)": 3.52, "r²SCAN-D4": 3.36, "B2GP-PLYP-D3(BJ)": 3.74, "CCSD(T)": 3.72}, "agreement": "They agree on its sign, and span 0.38 eV (10% of ωB97M-V's).", "of_which_eV": {"spin–orbit": -0.03}}, "the_ion's_relaxation_from_the_neutral's_structure_in_ωB97M-V_eV": -0.16, "the_extra_electron's_orbital_in_the_relaxed_anion_in_ωB97M-V": {"percent_on": {"Rh 4d": 77, "Cl 3p": 13, "Rh 5s": 8}, "rms_radius_Å": 1.4, "without_that_electron_it_is_a": "triplet"}}, "breaking": {"a_threshold_is": "The least energy that an electron has to bring, for two parts at rest in their lowest forms. An ion can appear later than that, since no barrier or rate of breaking is calculated, and attachment happens only at the molecule's resonances, which aren't calculated either. A negative threshold means that the step gives out energy. To break a bond into neutrals or an ion pair, an electron usually has to excite the molecule first, which can take several eV more than the energy given. Only the breaks that are listed were calculated, and another, such as one within a ligand or the loss of H2 or HX, may need less.", "breaks": [{"parts": [{"species": "RhCl2", "name": "rhodium dichloride", "spins": {"RhCl2": "quartet", "RhCl2⁺": "quintet", "RhCl2⁻": "triplet"}, "in_ωB97M-V_eV": {"adiabatic ionisation energy": 10.34, "adiabatic electron affinity": 3.38}}, {"species": "H", "name": "hydrogen atom", "spins": {"H": "doublet", "H⁺": "singlet", "H⁻": "singlet"}, "in_ωB97M-V_eV": {"adiabatic ionisation energy": 13.45, "adiabatic electron affinity": 0.76}}], "thresholds": [{"bond dissociation energy at 0 K": "RhHCl2 → RhCl2 + H", "eV": {"ωB97M-V": 2.24, "PBE0-D3(BJ)": 2.27, "r²SCAN-D4": 2.57, "B2GP-PLYP-D3(BJ)": 2.32, "CCSD(T)": 2.38}, "agreement": "They agree on its sign, and span 0.33 eV (15% of ωB97M-V's).", "of_which_eV": {"zero-point": -0.18, "spin–orbit": 0.01}}, {"dissociative ionisation": "e⁻ + RhHCl2 → RhCl2⁺ + H + 2 e⁻", "eV": {"ωB97M-V": 12.58, "PBE0-D3(BJ)": 12.26, "r²SCAN-D4": 12.24, "B2GP-PLYP-D3(BJ)": 12.23, "CCSD(T)": 12.51}, "agreement": "They agree on its sign, and span 0.35 eV (3% of ωB97M-V's).", "of_which_eV": {"zero-point": -0.18, "spin–orbit": -0.03}, "dissociation_energy_of_RhHCl2⁺_into_these_in_ωB97M-V_eV": 3.81}, {"dissociative ionisation": "e⁻ + RhHCl2 → RhCl2 + H⁺ + 2 e⁻", "eV": {"ωB97M-V": 15.69, "PBE0-D3(BJ)": 15.9, "r²SCAN-D4": 16.17, "B2GP-PLYP-D3(BJ)": 15.9, "CCSD(T)": 15.98}, "agreement": "They agree on its sign, and span 0.48 eV (3% of ωB97M-V's).", "of_which_eV": {"zero-point": -0.18, "spin–orbit": 0.01}, "dissociation_energy_of_RhHCl2⁺_into_these_in_ωB97M-V_eV": 6.92}, {"dissociative attachment": "e⁻ + RhHCl2 → RhCl2⁻ + H", "eV": {"ωB97M-V": -1.14, "PBE0-D3(BJ)": -0.91, "r²SCAN-D4": -0.62, "B2GP-PLYP-D3(BJ)": -1.14, "CCSD(T)": -1.0}, "agreement": "They agree on its sign, and span 0.52 eV (46% of ωB97M-V's).", "of_which_eV": {"zero-point": -0.19, "spin–orbit": -0.01}, "dissociation_energy_of_RhHCl2⁻_into_these_in_ωB97M-V_eV": 2.45}, {"dissociative attachment": "e⁻ + RhHCl2 → RhCl2 + H⁻", "eV": {"ωB97M-V": 1.48, "PBE0-D3(BJ)": 1.68, "r²SCAN-D4": 1.89, "B2GP-PLYP-D3(BJ)": 1.81, "CCSD(T)": 1.66}, "agreement": "They agree on its sign, and span 0.41 eV (28% of ωB97M-V's).", "of_which_eV": {"zero-point": -0.18, "spin–orbit": 0.01}, "dissociation_energy_of_RhHCl2⁻_into_these_in_ωB97M-V_eV": 5.07}, {"ion pair": "e⁻ + RhHCl2 → RhCl2⁺ + H⁻ + e⁻", "eV": {"ωB97M-V": 11.82, "PBE0-D3(BJ)": 11.68, "r²SCAN-D4": 11.57, "B2GP-PLYP-D3(BJ)": 11.72, "CCSD(T)": 11.78}, "agreement": "They agree on its sign, and span 0.25 eV (2% of ωB97M-V's).", "of_which_eV": {"zero-point": -0.18, "spin–orbit": -0.03}}]}, {"parts": [{"species": "RhHCl", "name": "chlorohydridorhodium", "spins": {"RhHCl": "doublet", "RhHCl⁺": "triplet", "RhHCl⁻": "triplet"}, "in_ωB97M-V_eV": {"adiabatic ionisation energy, to RhHCl⁺ (rearranged)": 7.86, "adiabatic electron affinity": 2.21}, "notes": ["RhHCl⁺ has 1 stretched or broken Rh–H bond (3.03 Å) and 1 new Cl–H contact at a bonding distance (1.29 Å).", "In the search's def2-SVP, the lowest form with the neutral's bonds is a triplet 1.7 eV higher, which may not be a minimum."]}, {"species": "Cl", "name": "chlorine atom", "spins": {"Cl": "doublet", "Cl⁺": "triplet", "Cl⁻": "singlet"}, "in_ωB97M-V_eV": {"adiabatic ionisation energy": 12.99, "adiabatic electron affinity": 3.59}}], "thresholds": [{"bond dissociation energy at 0 K": "RhHCl2 → RhHCl + Cl", "eV": {"ωB97M-V": 2.84, "PBE0-D3(BJ)": 3.04, "r²SCAN-D4": 3.37, "B2GP-PLYP-D3(BJ)": 2.86, "CCSD(T)": 2.96}, "agreement": "They agree on its sign, and span 0.53 eV (19% of ωB97M-V's).", "of_which_eV": {"zero-point": -0.04, "spin–orbit": -0.04}}, {"dissociative ionisation": "e⁻ + RhHCl2 → RhHCl⁺ (rearranged) + Cl + 2 e⁻", "eV": {"ωB97M-V": 10.71, "PBE0-D3(BJ)": 11.06, "r²SCAN-D4": 11.7, "B2GP-PLYP-D3(BJ)": 10.81, "CCSD(T)": 11.04}, "agreement": "They agree on its sign, and span 0.99 eV (9% of ωB97M-V's).", "of_which_eV": {"zero-point": -0.01, "spin–orbit": -0.06}, "dissociation_energy_of_RhHCl2⁺_into_these_in_ωB97M-V_eV": 1.94}, {"dissociative ionisation": "e⁻ + RhHCl2 → RhHCl + Cl⁺ + 2 e⁻", "eV": {"ωB97M-V": 15.83, "PBE0-D3(BJ)": 16.01, "r²SCAN-D4": 16.4, "B2GP-PLYP-D3(BJ)": 15.74, "CCSD(T)": 15.86}, "agreement": "They agree on its sign, and span 0.66 eV (4% of ωB97M-V's).", "of_which_eV": {"zero-point": -0.04, "spin–orbit": -0.02}, "dissociation_energy_of_RhHCl2⁺_into_these_in_ωB97M-V_eV": 7.06}, {"dissociative attachment": "e⁻ + RhHCl2 → RhHCl⁻ + Cl", "eV": {"ωB97M-V": 0.63, "PBE0-D3(BJ)": 0.86, "r²SCAN-D4": 1.22, "B2GP-PLYP-D3(BJ)": 0.67, "CCSD(T)": 0.76}, "agreement": "They agree on its sign, and span 0.59 eV (94% of ωB97M-V's).", "of_which_eV": {"zero-point": -0.09, "spin–orbit": -0.09}, "dissociation_energy_of_RhHCl2⁻_into_these_in_ωB97M-V_eV": 4.22}, {"dissociative attachment": "e⁻ + RhHCl2 → RhHCl + Cl⁻", "eV": {"ωB97M-V": -0.74, "PBE0-D3(BJ)": -0.48, "r²SCAN-D4": -0.2, "B2GP-PLYP-D3(BJ)": -0.65, "CCSD(T)": -0.56}, "agreement": "They agree on its sign, and span 0.54 eV (73% of ωB97M-V's).", "of_which_eV": {"zero-point": -0.04, "spin–orbit": 0.0}, "dissociation_energy_of_RhHCl2⁻_into_these_in_ωB97M-V_eV": 2.84}, {"ion pair": "e⁻ + RhHCl2 → RhHCl⁺ (rearranged) + Cl⁻ + e⁻", "eV": {"ωB97M-V": 7.12, "PBE0-D3(BJ)": 7.54, "r²SCAN-D4": 8.13, "B2GP-PLYP-D3(BJ)": 7.31, "CCSD(T)": 7.52}, "agreement": "They agree on its sign, and span 1.01 eV (14% of ωB97M-V's).", "of_which_eV": {"zero-point": -0.01, "spin–orbit": -0.02}}]}], "notes": ["In ωB97M-V the lowest dissociative ionisation here is e⁻ + RhHCl2 → RhHCl⁺ (rearranged) + Cl + 2 e⁻, at 10.71 eV. It's the lowest in the other methods too.", "Of the thresholds given, the lowest whose ion keeps its own bonds is e⁻ + RhHCl2 → RhCl2⁺ + H + 2 e⁻, at 12.58 eV.", "In ωB97M-V the lowest dissociative attachment here is e⁻ + RhHCl2 → RhCl2⁻ + H, at -1.14 eV. It's the lowest in the other methods too."]}, "structures": [{"species": "RhHCl2", "spin": "triplet", "⟨S²⟩_in_ωB97M-V": 2.01, "spins_relaxed": ["singlet", "triplet"], "electronic_energies_of_other_low_spins_over_this_one_eV": {"singlet": {"ωB97M-V": 0.07, "PBE0-D3(BJ)": 0.19, "r²SCAN-D4": 0.27, "B2GP-PLYP-D3(BJ)": -0.03}}, "in_ωB97X-D3(BJ)": {"parts": [{"part": "Rh", "count": 1, "Hirshfeld_charge_e": 0.44, "Hirshfeld_spin": 1.56}, {"part": "H", "count": 1, "distances_Å": {"Rh–H": 1.51}, "Hirshfeld_charge_e": 0.01, "Hirshfeld_spin": -0.02}, {"part": "Cl", "count": 2, "distances_Å": {"Rh–Cl": 2.195}, "Hirshfeld_charge_e": -0.23, "Hirshfeld_spin": 0.22}], "angles_degrees": {"Cl–Rh–Cl": [177], "Cl–Rh–H": [87, 97]}, "zero_point_energy_eV": 0.239, "harmonic_wavenumbers_cm⁻¹": "70 108 355 438 595 2284", "atoms_Å": "Rh 0.000 0.000 0.000; H 0.798 -0.797 -1.004; Cl 0.634 1.786 -1.107; Cl -0.700 -1.704 1.189"}}, {"species": "RhHCl2⁺", "spin": "quartet", "⟨S²⟩_in_ωB97M-V": 3.76, "spins_relaxed": ["doublet", "quartet"], "electronic_energies_of_other_low_spins_over_this_one_eV": {"doublet": {"ωB97M-V": 0.2, "PBE0-D3(BJ)": 0.31, "r²SCAN-D4": 0.31, "B2GP-PLYP-D3(BJ)": 0.24}}, "starts_relaxed": {"by the learned potential": 42, "by DFT": 17}, "in_ωB97X-D3(BJ)": {"parts": [{"part": "Rh", "count": 1, "Hirshfeld_charge_e": 0.69, "Hirshfeld_spin": 2.42}, {"part": "H", "count": 1, "distances_Å": {"Rh–H": 3.024}, "Hirshfeld_charge_e": 0.2, "Hirshfeld_spin": 0.0}, {"part": "Cl", "count": 1, "distances_Å": {"Rh–Cl": 2.465}, "Hirshfeld_charge_e": 0.13, "Hirshfeld_spin": 0.06}, {"part": "Cl", "count": 1, "distances_Å": {"Rh–Cl": 2.135}, "Hirshfeld_charge_e": -0.01, "Hirshfeld_spin": 0.51}], "angles_degrees": {"Cl–Rh–Cl": [165], "Cl–Rh–H": [25, 154]}, "zero_point_energy_eV": 0.264, "harmonic_wavenumbers_cm⁻¹": "28 93 231 447 552 2907", "atoms_Å": "Rh 0.000 0.000 0.000; H 1.428 0.204 -2.657; Cl 1.692 0.856 -1.575; Cl -1.019 -1.048 1.556"}}, {"species": "RhHCl2⁻", "spin": "doublet", "⟨S²⟩_in_ωB97M-V": 0.75, "spins_relaxed": ["doublet", "quartet"], "starts_relaxed": {"by the learned potential": 24, "by DFT": 8}, "in_ωB97X-D3(BJ)": {"parts": [{"part": "Rh", "count": 1, "Hirshfeld_charge_e": 0.04, "Hirshfeld_spin": 0.91}, {"part": "H", "count": 1, "distances_Å": {"Rh–H": 1.503}, "Hirshfeld_charge_e": -0.09, "Hirshfeld_spin": -0.02}, {"part": "Cl", "count": 2, "distances_Å": {"Rh–Cl": 2.298}, "Hirshfeld_charge_e": -0.47, "Hirshfeld_spin": 0.06}], "angles_degrees": {"Cl–Rh–Cl": [174], "Cl–Rh–H": [93]}, "zero_point_energy_eV": 0.229, "harmonic_wavenumbers_cm⁻¹": "83 121 293 338 585 2280", "atoms_Å": "Rh 0.000 0.000 0.000; H 0.713 0.567 -1.195; Cl 1.644 0.673 1.459; Cl -1.765 -0.764 -1.257"}}], "notes_on_the_results": {"doubts": ["ωB97M-V is 0.40 eV from CCSD(T) for e⁻ + RhHCl2 → RhHCl⁺ (rearranged) + Cl⁻ + e⁻, so the main value is unsure.", "CCSD(T) is unsure, since its triples move it by 0.63 eV for e⁻ + RhHCl2 → RhHCl⁺ (rearranged) + Cl + 2 e⁻.", "The methods disagree on the spin of RhHCl2: the singlet is lower in B2GP-PLYP-D3(BJ), by up to 0.03 eV. The relaxed RhHCl2 is taken as the triplet in every method.", "The methods disagree on the spin of RhCl2⁺: the triplet is lower in ωB97M-V, by up to 0.05 eV. The relaxed RhCl2⁺ is taken as the quintet in every method."]}, "run_times": ["ωB97X-D3(BJ) relaxations of a neutral species, with its vibrations, and its single points in four functionals and with spin–orbit coupling, and its ions at that structure, its Hartree–Fock orbitals and its dipole in small fields, in PySCF, 5 runs (1 to 4 atoms): 6 to 562 s each on 4 vCPUs (AMD EPYC).", "CCSD(T) in a quadruple-zeta basis, in PySCF, 15 runs (3 to 4 atoms): 69 to 807 s each on 8 vCPUs (AMD EPYC, Intel Xeon).", "search over the ions' shapes, conformers and spins, with the learned potential OrbMol-v2, 3 runs (3 to 4 atoms): 22 to 27 s each on 4 vCPUs (AMD EPYC).", "ωB97X-D3(BJ) relaxations of a cation, with its vibrations, and its single points in four functionals and with spin–orbit coupling, in PySCF, 5 runs (1 to 4 atoms): 4 to 1,174 s each on 4 vCPUs (AMD EPYC).", "ωB97X-D3(BJ) relaxations of an anion, with its vibrations, and its single points in four functionals and with spin–orbit coupling, in PySCF, 5 runs (1 to 4 atoms): 4 to 813 s each on 4 vCPUs (AMD EPYC, Intel Xeon).", "CCSD(T) in a quadruple-zeta basis, in PySCF, 6 runs (1 atoms): 4 to 10 s each on 4 vCPUs (AMD EPYC).", "search over shapes, conformers and spins, with the learned potential OrbMol-v2 (3 atoms): 15 s on 4 vCPUs (AMD EPYC)."]}